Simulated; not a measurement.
{"formula": "Mn4(PO4)3", "space_group": "Cc", "property": "magnetic ground state among collinear orders", "method": {"name": "r²SCAN+U (U = 1.7 eV on Mn)", "program": "dft", "known_error": "On oxides and halides with a U in our tests, it told rightly whether a magnet has a net moment or is an antiferromagnet in 158 of 184, missed measured ordered moments by 0.3 μB on average, and gave an order to 10 of 11 that really have none. Its competing phases and elements may have used any of our builds. Put on one zero, their energies agreed within 0.13 meV per atom in nine of ten, but about one magnetic run in fifty ended in another state."}, "notes": ["The moments are spins alone, and a site's is that within a sphere whose radius is about 0.4 of its atom's shortest bond.", "A label such as Mn1 counts that element's sites, in the structure's order.", "In our tests on oxides of divalent Mn or Ni, the gap in r²SCAN with a U was mostly too narrow, by up to 1.8 eV."], "caution": "Some of these results are doubtful; see the notes after them.", "structure": {"cell": {"a": 12.279, "b": 12.614, "c": 6.446, "beta": 115.66}, "sites": [["Mn", "4a", 0, 0.0074, 0], ["Mn", "4a", 0.0177, 0.252, 0.2028], ["Mn", "4a", 0.2342, 0.3462, 0.0739], ["Mn", "4a", 0.3024, 0.1409, 0.8202], ["P", "4a", 0.0162, 0.2054, 0.6985], ["P", "4a", 0.2569, 0.3981, 0.5809], ["P", "4a", 0.2708, 0.1198, 0.297], ["O", "4a", 0.0569, 0.2776, 0.9089], ["O", "4a", 0.1101, 0.1264, 0.6864], ["O", "4a", 0.1344, 0.1114, 0.2434], ["O", "4a", 0.1934, 0.34, 0.3471], ["O", "4a", 0.2009, 0.5082, 0.5573], ["O", "4a", 0.2379, 0.3316, 0.7607], ["O", "4a", 0.2822, 0.1996, 0.1186], ["O", "4a", 0.3174, 0.0155, 0.2559], ["O", "4a", 0.3452, 0.1667, 0.537], ["O", "4a", 0.3958, 0.4088, 0.6527], ["O", "4a", 0.4226, 0.3758, 0.2138], ["O", "4a", 0.4687, 0.2278, 0.979]], "relaxed_in": "r²SCAN+U (U = 1.7 eV on Mn)", "starting_structure": "a calculated one from the Materials Project"}, "values": {"magnetic_order": "ferrimagnetic", "kind_of_order_is_decided_in_this_method": false, "net_moment_μB_per_formula_unit": 14.0, "magnetisation_T": 0.73, "site_moments_μB": {"Mn1": [4.27, -4.27], "Mn2": 4.25, "Mn3": 3.39, "Mn4": 4.12, "O1": 0.05, "O2": [0.04, 0.01], "O3": [0.04, 0.0], "O9": 0.04, "O11": 0.03, "O12": 0.04}, "list_of_orders": [{"order": "the ground state's order (spins opposed in all of the Mn1–Mn1 pairs at 3.23 Å, half of the Mn1–Mn2 pairs at 3.32 Å and none of the Mn2–Mn3 pairs at 3.33 Å)", "energy_meV_per_magnetic_atom": -5.3}, {"order": "spins opposed in none of the Mn1–Mn1 pairs at 3.23 Å, all of the Mn1–Mn2 pairs at 3.32 Å and none of the Mn2–Mn3 pairs at 3.33 Å", "energy_meV_per_magnetic_atom": -4.8}, {"order": "spins opposed in all of the Mn1–Mn1 pairs at 3.23 Å, all of the Mn1–Mn2 pairs at 3.32 Å and half of the Mn2–Mn3 pairs at 3.33 Å", "energy_meV_per_magnetic_atom": -4.4}, {"order": "parallel spins", "energy_meV_per_magnetic_atom": 0}]}, "ground_state": {"method": "r²SCAN+U", "program": "dft", "energy_above_hull_meV_per_atom": 12}, "notes_on_the_results": {"notes": ["By their coarse meshes of k-points, the list's energies can be several meV off.", "The crystal's relaxation moved far from the starting structure.", "The magnetic order is undecided, since the lowest states are too close to rank with confidence. One of them has a net moment of 9.0 μB per formula unit, and the values are for another. Spins are opposed in all of the Mn1–Mn1 pairs at 3.23 Å and in half of the Mn1–Mn2 pairs at 3.32 Å.", "This is the lowest state found from 75 collinear starts. The list's distances and energies, per Mn, are from rougher runs with fewer k-points, on the structure relaxed from parallel spins. With the full k-points, and relaxed only where that promised a gain, this state lies 5.3 meV per Mn below parallel spins. Relaxing this order promised next to no gain, so its structure is the one to which the parallel start relaxed. The list leaves out further states, from −3.7 up.", "The electrons with a U may settle in several states, and this is the lowest that a search found in this cell."]}}